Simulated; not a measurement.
{"formula": "PrNiGe2", "space_group": "Cmcm", "property": "plasma frequency and Fermi velocity", "method": {"name": "r²SCAN", "program": "Our DFT code and BoltzTraP2 26.3.1", "known_error": "In our tests on 28 metals, its plasma frequencies missed the measured ones by 13% in the median and were mostly too high, most of all in the magnets Fe and FeSn, at 1.7 and 2.6 times the measured."}, "notes": ["BoltzTraP2 interpolated the bands from 600 irreducible k-points. The sums over the Fermi surface are at 300 K, without spin–orbit coupling. The plasma frequency is Drude's, unscreened. All electrons are taken to have one mean free path λ, which isn't calculated. Correlations that make electrons heavier are left out.", "The remaining notes are on the crystal's structure and ground state.", "Pr is calculated as trivalent, with its 4f electrons held in the core, so their moment and levels are left out. Its PAW file is pslibrary's, regenerated with an added f projector that was set by agreement with VASP."], "structure": {"cell": {"a": 4.27, "b": 16.732, "c": 4.214}, "sites": [["Pr", "4c", 0, 0.1083, 0.25], ["Ni", "4c", 0, 0.3172, 0.25], ["Ge", "4c", 0, 0.4568, 0.25], ["Ge", "4c", 0, 0.7497, 0.25]], "relaxed_in": "r²SCAN", "starting_structure": "a calculated one from the Materials Project"}, "values": {"plasma_frequency_eV": 4.38, "rms_fermi_velocity_1e5_m_per_s": 5.69, "resistivity_times_mean_free_path_1e-16_ohm_m2": 15.7, "lowest_plasma_frequency_eV": 3.47, "highest_plasma_frequency_eV": 4.82, "resistivity_times_mean_free_path_along_best_axis_1e-16_ohm_m2": 13.3, "resistivity_times_mean_free_path_along_worst_axis_1e-16_ohm_m2": 23.1}, "ground_state": {"method": "r²SCAN", "program": "our DFT code", "energy_above_hull_meV_per_atom": 0, "magnetic_order_without_4f_moments": "none"}, "notes_on_the_results": {"notes": ["The plasma frequency is 4.82 eV along c, 4.73 along a and 3.47 along b, with a root mean square of 4.38.", "The resistivity times λ is 13.3 × 10⁻¹⁶ Ω m² along c, 13.7 along a and 23.1 along b, with a harmonic mean of 15.7."]}, "run_times": {"this_property": ["Our DFT code, r²SCAN single point with band energies (8 atoms, 320 k-points, bands at 102 k-points): 19 s on 4 vCPUs (AMD EPYC).", "Our DFT code, r²SCAN single point with band energies, 4 runs (8 atoms, 320 k-points): from 10 s (bands at 240 k-points) to 19 s (bands at 600 k-points) on 16 vCPUs (AMD EPYC), summing to 55 s.", "BoltzTraP2, band interpolation and Boltzmann transport, 3 runs (8 atoms, 5 bands): from 6 s (102 irreducible k-points) to 10 s (600 irreducible k-points) on 4 vCPUs (AMD EPYC), summing to 22 s.", "Together these used 17 vCPU-minutes."]}}